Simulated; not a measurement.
{"formula": "NaBaPdH3", "space_group": "P6_3/mmc", "property": "large polarons", "method": {"name": "r²SCAN, by Fröhlich's model and Feynman's solution of it, from the band masses, the Born charges and the vibrations at Γ", "program": "dft", "known_error": "In our tests on six simple semiconductors and halides, the electrons' coupling lay within 20% of the value that follows from measurements in five (listed by Devreese, arXiv:cond-mat/0004497) and was half of it in CuCl (whose measured phonon we took from memory), and holes, edges of d or f bands and compounds of Pb, Bi or Po weren't tested."}, "notes": ["Masses are in electron masses, at the polar phonons' energy from each band edge, and α is the Fröhlich coupling. The model leaves out short-range forces, which can trap a carrier whatever its α.", "Here k is in the reciprocal vectors of the cell that is given.", "The remaining notes are on the crystal's structure and ground state.", "The gap in r²SCAN is typically 20 to 30% too narrow, by our tests."], "caution": "Some of these results are doubtful; see the notes after them.", "values": {"electron_frohlich_coupling": null, "electron_polaron_binding_meV": null, "electron_polaron_mass_m_e": null, "hole_frohlich_coupling": 2.11, "hole_polaron_binding_meV": 80, "hole_polaron_mass_m_e": 1.3, "mean_longitudinal_polar_phonon_meV": 37}, "structure": {"cell": {"a": 6.066, "c": 6.055}, "sites": [["Na", "2a", 0, 0, 0], ["Ba", "2c", "1/3", "2/3", 0.25], ["Pd", "2d", "1/3", "2/3", 0.75], ["H", "6h", 0.8312, 0.6624, 0.25]], "relaxed_in": "r²SCAN", "starting_structure": "a measured one from the Crystallography Open Database"}, "ground_state": {"method": "r²SCAN", "program": "dft", "energy_above_hull_meV_per_atom": 0, "magnetic_order": "none"}, "notes_on_the_results": {"notes": ["ε∞ is 5.51 and ε₀ is 14.2, and 1/ε∞ − 1/ε₀, as a mean over directions, is 0.111. The longitudinal polar modes that screen most lie between 13 and 78 meV. One mean stands for them only roughly.", "Electrons, at a point near k = (0.49, 0, 0.44): the conductivity mass is 0.48, and α uses ⟨√m⟩² = 0.53. Summed over the polar modes, α is 1.62, and with a mean phonon of 39 meV the length √(ħ/2mω) is 13.6 Å. The polaron is bound by 64.1 meV, and its mass is 0.69. With the band's anisotropy, the coupling is taken to add to the polaron's mass as α = 1.92 would in a round band. By direction and band, the masses run from about 0.26 to 1.1 or more, so one mass stands for them only roughly. None of these numbers for the electrons counts as a value, since in r²SCAN another valley at a point near k = (0, 0, 0.36), or a flat stretch of the band, lies within 0.05 eV of their edge, and the model leaves that out.", "Holes, at M: the conductivity mass is 0.83, and α uses ⟨√m⟩² = 0.87. Summed over the polar modes, α is 2.11, and with a mean phonon of 37 meV the length √(ħ/2mω) is 10.9 Å. The polaron is bound by 79.6 meV, and its mass is 1.3."]}, "run_times": {"this_property": ["r²SCAN DFPT Γ-point phonons, permittivity and Born charges with their ground state (12 atoms, 5×5×5 k-mesh, further k-points of its own for the field's response): 29 s on 16 vCPUs (Intel Xeon).", "r²SCAN DFPT Γ-point phonons with their ground state (12 atoms, 7×7×7 k-mesh): 37 s on 16 vCPUs (Intel Xeon).", "r²SCAN single point with band energies (12 atoms, 4×4×4 k-mesh, bands at 197 k-points): 12 s on 16 vCPUs (Intel Xeon).", "r²SCAN single point with band energies, 3 runs (12 atoms, 4×4×4 k-mesh): from 12 s (bands at 49 k-points) to 13 s (bands at 6 k-points) on 4 vCPUs (Intel Xeon), summing to 38 s.", "Together these used 23 vCPU-minutes."]}}